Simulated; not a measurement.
{"formula": "Ba3CaAg4", "space_group": "P4/mmm", "property": "optical response and colour of a metal", "method": {"name": "r²SCAN", "program": "dft", "known_error": "In our tests on 21 metals, its reflectance near 633 nm missed the measured one by 4 percentage points in the median, but by 19 to 28 in copper, TiN and AuAl₂, and in an earlier test by 38 in VN."}, "notes": ["The spectrum is that of independent particles, without local fields or spin–orbit coupling. The free electrons' damping isn't calculated, but taken as 0.1 eV. The transitions between bands are smeared by 0.1 eV, and their lifetimes, which would smooth peaks and dips, are left out.", "A reflectance is a flat surface's at normal incidence, and the colour is that of its mirror reflection in daylight. They and ε are means over polarisations. The film is free-standing and has that mean ε, and the sunlight is AM1.5G. The sphere is far smaller than the wavelength, and a value for a range is a mean over photon energy. The dip is the lowest clear local minimum from 390 to 750 nm, and its place is only rough.", "r²SCAN puts the filled d bands of Ag too high, so any transitions from them begin too low, in a true metal by some tenths of an eV.", "The lowest plasmon is taken as the first energy at which ε₁ rises through zero with an ε₂ under 2, or under 5 if that zero is sharp. The strongest peak of energy loss can lie far higher."], "structure": {"cell": {"a": 3.987, "c": 15.903}, "sites": [["Ba", "1a", 0, 0, 0], ["Ba", "2g", 0, 0, 0.2614], ["Ca", "1b", 0, 0, 0.5], ["Ag", "2h", 0.5, 0.5, 0.1304], ["Ag", "2h", 0.5, 0.5, 0.4056]], "relaxed_in": "r²SCAN", "starting_structure": "a calculated one from the Alexandria database"}, "values": {"unscreened_plasma_energy_of_free_electrons_eV": 4.02, "polarisation_of_plasmon_and_onset": "along c", "lowest_plasmon_eV": 6.64, "interband_onset_eV": null, "reflectance_percent": {"450 nm": 48, "550 nm": 42, "633 nm": 34, "650 nm": 35}, "permittivity_at_633_nm": {"ε1": 2.4, "ε2": 8.1}, "dip_in_reflectance": {"wavelength_nm": 630, "reflectance_percent": 34}, "interband_ε2": {"0.5 eV": 34, "0.75 eV": 13, "1 eV": 5.5, "1.25 eV": 4.5, "1.5 eV": 5.7, "2 eV": 8.3, "3 eV": 8.5, "5 eV": 3.9}, "colour_CIELAB": {"L*": 70, "a*": -4, "b*": -8, "C*": 9}, "sunlight_absorbed_by_an_opaque_piece_percent": 45, "daylight_through_a_10_nm_film_percent": 39, "width_of_hyperbolic_range_eV": 0.0, "absorption_of_a_small_sphere_in_water_um2_per_um3": {"400 to 700 nm": 24, "700 to 1350 nm": 15}, "mean_interband_ε2_from_800_to_2500_nm": 10}, "ground_state": {"method": "r²SCAN", "program": "dft", "energy_above_hull_meV_per_atom": 40, "magnetic_order": "none"}, "notes_on_the_results": {"notes": ["The plasmon is given for light polarised along c, since no other principal axis has a lower one. That polarisation's ε₁ first rises through zero at 1.62 eV, but with an ε₂ of 6.5 that is too damped to count as a plasmon. The lowest zero that is sharp, or has little loss, is the plasmon at 6.64 eV. By axis, the lowest plasmons are: 7.35 eV (a zero at 1.77 eV is too damped) across c and 6.64 eV (a zero at 1.62 eV is too damped) along c.", "Up to 8 eV, the mean ε₂ of the transitions between bands has local peaks of 11 at 2.3 eV and 4.2 at 5.2 eV. For light polarised along c, the ε₂ of the transitions between bands is already over 1 at 0.3 eV, the lowest energy that is looked at, so no onset is given. A clear window, in which it stays under 1 just above the plasmon, is looked for only where the plasmon lies under 5 eV.", "Between 0.5 and 5 eV, a small sphere of it in water absorbs with its most prominent peak at 3.97 eV, where its cross-section for each volume is 92 μm² per μm³ and ε is −2.3 + 3.5i for the polarisation that absorbs most. The sphere's plasmon needs ε₁ near −3.5 and a small ε₂.", "From 6.65 eV to 7.20 eV, ε₁ is negative for one polarisation and positive for another, and that is the widest of several such stretches. But to count as hyperbolic it has to be larger in size than ε₂ in both, and no such range is 0.05 eV wide. Within that stretch it comes nearest at 6.76 eV, where ε is −0.31 + 1.7i across c and 0.26 + 1.9i along c."]}, "run_times": {"this_property": ["r²SCAN single point with independent-particle optics (8 atoms, 256 k-points, 128-point k-mesh for the optics, 149 bands, k·p interpolation between the k-points): 1.7 min on 4 vCPUs (AMD EPYC)."]}}